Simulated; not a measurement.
{"material": "amorphous MgO on monolayer WSe₂", "family": "amorphous insulators on monolayer channels", "design": {"channel": "WSe2", "host": "Mg", "guest": "Mg", "share": 0.2, "nitrogen": 0}, "what": "one periodic stack of amorphous MgO and monolayer WSe₂, with two interfaces", "formula": "Mg78W12H8O82Se24", "method": "A stack is periodic, with one perfect trigonal prismatic sheet of 12 formula units between the two faces of a film of the insulator. The film was melted and quenched alone by the learned potential PET-MAD, with every mass set to 25 u, and four hydrogens on each face, which extra anions balance (two H₂O in an oxide). Restraints kept it within 21 Å, the anions apart, and each hydrogen on an anion near its face. That potential, with D3's dispersion, laid the sheet on the film and set the stack's height. Then r²SCAN+rVV10 relaxed its atoms for up to about eight steps at Γ, and r²SCAN at one other k-point lined up the sheet and the film's middle by the potentials at their atoms. The insulator's edges are medians over 6 cells of the glass alone, which PET-MAD quenched and r²SCAN relaxed. They are from PBE0 with 1/ε∞ of exact exchange, in one snapshot of PET-MAD's zero-point and 300 K vibrations. The sheet is cut from the 2H crystal, as r²SCAN+rVV10 relaxes that. Its edges are the free sheet's in HSE06, each moved as spin–orbit coupling moves r²SCAN's. The code is our DFT code, but for the crystal, the spin–orbit shifts and the glass's ε∞, which are VASP's.", "check_against_measurements": {"summary": "This method failed its check, against 20 barriers for holes by photoemission on MoS₂ and WS₂ of one or more layers. A change of insulator was 1.31 eV off (root mean square), where 0.5 was allowed and predicting no change gives 1.28. The values were 1.0 eV off, and the worst, one each of TiO₂ and ZnO, 2.5 eV. Three changes of channel on silica were 0.95 eV off, against 0.57. Six conduction edges by internal photoemission were from 0.4 eV too low to 1.4 eV too high. These figures are from before hydrogen was tethered to the anions in the melt. The channel's gap, which the barrier for electrons subtracts, is unchecked, as are the density, the permittivity and the bonds.", "properties": {}}, "caveats": ["The barriers rest on the dipoles of the film's faces, which the potential and the assumed amount of hydrogen set, and the standard errors leave that out. The potential feels no long-range field, and nothing keeps a film unpolarised. So a stack's barriers are for the film's middle, between faces whose own can differ by 2 eV. An insulator that is grown on a sheet may meet it quite differently, and its screening of the sheet's gap isn't included.", "A stack has a gap if r²SCAN gives it over 0.3 eV at its one k-point. The others are averaged in, and the mean is unsound if they are the majority.", "By our own rule, a cell is partly crystallised if its cations' strongest Bragg peak is over half a perfect crystal's. Glassy ones have 0.15 to 0.4 of it, and some lie between.", "The hybrid's gaps of these glasses can miss those of real films by about 2 eV either way. Silica's is 9.9 eV against a measured 8.9 (Afanas'ev and Stesmans, 2000).", "The quick quench leaves defects in some films, such as molecules of water, or silicon with under four anions."], "this_stack": {"electron_barrier_ev": 2.503, "hole_barrier_ev": 1.394, "r2scan_gap_at_one_k_point_ev": 1.151}, "mean_of_all_stacks": {"electron_barrier_ev": 2.103, "hole_barrier_ev": 1.795, "percent_with_a_gap": 100.0}, "partly_crystallised": false, "strongest_bragg_peak_of_the_cations": 0.334, "closest_pair_across_without_hydrogen": {"atoms": "Se–Mg", "angstrom": 3.15}, "hydrogens_on_no_anion": 0, "oxygens_with_two_or_more_hydrogens": 0, "quench_ps": 14.7, "structure_from_learned_potential": {"lattice_angstrom": [[11.424, 0.0, 0.0], [-5.712, 9.894, 0.0], [0.0, 0.0, 26.404]], "sites_fractional": [["W", 0.1876, 0.6685, 0.0648], ["Se", 0.8527, 0.3333, 0.0008], ["Se", 0.8516, 0.3303, 0.1251], ["W", 0.3526, 0.0008, 0.0643], ["Se", 0.0209, 0.6683, 0.0023], ["Se", 0.0194, 0.6683, 0.1266], ["W", 0.1857, 0.1659, 0.0641], ["Se", 0.8536, 0.8344, 0.0008], ["Se", 0.8533, 0.8351, 0.1272], ["W", 0.3531, 0.5009, 0.0645], ["Se", 0.0194, 0.1652, 0.0016], ["Se", 0.0191, 0.1661, 0.1272], ["W", 0.5198, 0.8365, 0.0646], ["Se", 0.186, 0.5012, 0.0021], ["Se", 0.1854, 0.4996, 0.1273], ["W", 0.519, 0.3326, 0.0637], ["Se", 0.1861, 0.0002, 0.0008], ["Se", 0.1863, 0.001, 0.1277], ["W", 0.6886, 0.669, 0.064], ["Se", 0.3524, 0.3336, 0.0013], ["Se", 0.3526, 0.3329, 0.1266], ["W", 0.8519, 0.0, 0.0641], ["Se", 0.5216, 0.6701, 0.0022], ["Se", 0.522, 0.6697, 0.1267], ["W", 0.6839, 0.1653, 0.0634], ["Se", 0.3526, 0.8341, 0.0014], ["Se", 0.353, 0.8353, 0.128], ["W", 0.8525, 0.5001, 0.0637], ["Se", 0.5182, 0.1663, 0.0005], ["Se", 0.5194, 0.1673, 0.1272], ["W", 0.0199, 0.8358, 0.0643], ["Se", 0.6865, 0.5008, 0.001], ["Se", 0.6854, 0.4997, 0.126], ["W", 0.0197, 0.3323, 0.0639], ["Se", 0.6856, 0.0, 0.0006], ["Se", 0.6862, 0.0016, 0.1274], ["O", 0.2155, 0.764, 0.6315], ["Mg", 0.3953, 0.3249, 0.4883], ["O", 0.4222, 0.9992, 0.552], ["Mg", 0.6658, 0.8736, 0.7007], ["Mg", 0.6022, 0.7168, 0.2354], ["O", 0.9747, 0.9561, 0.8338], ["O", 0.3481, 0.314, 0.6453], ["Mg", 0.938, 0.5721, 0.7584], ["Mg", 0.3514, 0.4021, 0.581], ["Mg", 0.3987, 0.7516, 0.4011], ["O", 0.3725, 0.9927, 0.2837], ["O", 0.9743, 0.1841, 0.7958], ["Mg", 0.4293, 0.274, 0.7819], ["O", 0.1514, 0.2947, 0.3951], ["O", 0.1453, 0.4902, 0.812], ["O", 0.4397, 0.7726, 0.8156], ["O", 0.9742, 0.4396, 0.6162], ["Mg", 0.3165, 0.8041, 0.2757], ["Mg", 0.0219, 0.6029, 0.6597], ["Mg", 0.2048, 0.3999, 0.8574], ["O", 0.2436, 0.118, 0.7552], ["Mg", 0.6054, 0.9215, 0.3025], ["O", 0.113, 0.6846, 0.2747], ["O", 0.8467, 0.6684, 0.792], ["Mg", 0.4443, 0.8797, 0.5052], ["Mg", 0.7018, 0.6478, 0.3118], ["Mg", 0.5257, 0.7273, 0.8724], ["O", 0.4436, 0.3568, 0.4178], ["O", 0.5793, 0.6153, 0.8352], ["Mg", 0.1134, 0.7963, 0.5768], ["O", 0.2477, 0.2347, 0.5356], ["O", 0.5298, 0.413, 0.7255], ["Mg", 0.2927, 0.9783, 0.7803], ["O", 0.8844, 0.6621, 0.8896], ["O", 0.8387, 0.4137, 0.8058], ["Mg", 0.7575, 0.5821, 0.6271], ["Mg", 0.7828, 0.3173, 0.6024], ["Mg", 0.5097, 0.2938, 0.661], ["O", 0.6768, 0.1234, 0.2935], ["O", 0.1436, 0.0162, 0.6533], ["O", 0.4729, 0.7729, 0.2563], ["Mg", 0.8752, 0.7953, 0.553], ["O", 0.4897, 0.1262, 0.7837], ["O", 0.9137, 0.9434, 0.3833], ["Mg", 0.2758, 0.9522, 0.6688], ["O", 0.6559, 0.6823, 0.4354], ["O", 0.3717, 0.5875, 0.4371], ["O", 0.2625, 0.4996, 0.6053], ["Mg", 0.7398, 0.3128, 0.2651], ["O", 0.0259, 0.9057, 0.2811], ["Mg", 0.0882, 0.3541, 0.6301], ["Mg", 0.0732, 0.2358, 0.5177], ["O", 0.1676, 0.815, 0.816], ["Mg", 0.5226, 0.0442, 0.7238], ["Mg", 0.9633, 0.1339, 0.4061], ["Mg", 0.2034, 0.1895, 0.6925], ["O", 0.7955, 0.3471, 0.5242], ["O", 0.0504, 0.3801, 0.4903], ["O", 0.1712, 0.8691, 0.3623], ["Mg", 0.7951, 0.4634, 0.3533], ["Mg", 0.8345, 0.0515, 0.6111], ["Mg", 0.646, 0.4248, 0.5384], ["O", 0.67, 0.7456, 0.7462], ["O", 0.6129, 0.6281, 0.6414], ["O", 0.3568, 0.5811, 0.7208], ["Mg", 0.9938, 0.4694, 0.5412], ["Mg", 0.5069, 0.6365, 0.4938], ["O", 0.5839, 0.8916, 0.3783], ["O", 0.5075, 0.1183, 0.3928], ["O", 0.2812, 0.2098, 0.3184], ["O", 0.3039, 0.6874, 0.338], ["Mg", 0.1376, 0.099, 0.5878], ["O", 0.7172, 0.828, 0.3012], ["O", 0.8281, 0.2001, 0.4069], ["Mg", 0.4459, 0.5005, 0.6799], ["Mg", 0.6544, 0.2565, 0.8175], ["O", 0.5797, 0.3647, 0.8434], ["O", 0.7503, 0.6608, 0.2382], ["Mg", 0.6089, 0.959, 0.8116], ["Mg", 0.9853, 0.8194, 0.3749], ["O", 0.9605, 0.1508, 0.3161], ["O", 0.1091, 0.9464, 0.5408], ["O", 0.3363, 0.8822, 0.7274], ["O", 0.7023, 0.8933, 0.8565], ["Mg", 0.0569, 0.9669, 0.4691], ["O", 0.5201, 0.8441, 0.6506], ["Mg", 0.6363, 0.0601, 0.4137], ["Mg", 0.1711, 0.4628, 0.431], ["Mg", 0.7931, 0.6228, 0.4566], ["Mg", 0.882, 0.0588, 0.8537], ["Mg", 0.3776, 0.5977, 0.2963], ["Mg", 0.1249, 0.1344, 0.8057], ["Mg", 0.5202, 0.0001, 0.6147], ["Mg", 0.7621, 0.5225, 0.8425], ["O", 0.0183, 0.1821, 0.5892], ["O", 0.63, 0.0167, 0.4847], ["O", 0.0632, 0.5559, 0.4135], ["O", 0.2478, 0.0793, 0.446], ["Mg", 0.9574, 0.7164, 0.2674], ["Mg", 0.2397, 0.7, 0.7956], ["O", 0.6576, 0.3851, 0.6113], ["Mg", 0.7624, 0.7832, 0.814], ["Mg", 0.7161, 0.834, 0.3875], ["O", 0.4931, 0.4824, 0.5296], ["Mg", 0.0042, 0.8007, 0.8387], ["O", 0.6138, 0.3434, 0.3061], ["Mg", 0.583, 0.7533, 0.599], ["Mg", 0.3249, 0.7287, 0.6875], ["Mg", 0.5202, 0.1368, 0.3188], ["Mg", 0.4887, 0.6518, 0.7759], ["O", 0.7251, 0.1451, 0.8506], ["O", 0.0151, 0.27, 0.8877], ["Mg", 0.706, 0.5922, 0.7335], ["O", 0.8506, 0.5808, 0.6937], ["O", 0.4584, 0.7387, 0.542], ["Mg", 0.3206, 0.076, 0.518], ["O", 0.4537, 0.5007, 0.2395], ["Mg", 0.4588, 0.3736, 0.2988], ["Mg", 0.1315, 0.6769, 0.3524], ["Mg", 0.1188, 0.7097, 0.4617], ["O", 0.4688, 0.1017, 0.6622], ["Mg", 0.8845, 0.3717, 0.4486], ["O", 0.1277, 0.663, 0.5332], ["Mg", 0.4906, 0.5367, 0.4019], ["Mg", 0.2121, 0.9989, 0.3015], ["Mg", 0.844, 0.2159, 0.3336], ["Mg", 0.623, 0.1583, 0.5267], ["O", 0.5135, 0.2451, 0.5017], ["Mg", 0.9114, 0.9676, 0.3063], ["Mg", 0.2743, 0.6601, 0.5757], ["O", 0.0836, 0.2811, 0.699], ["O", 0.8566, 0.9822, 0.6767], ["Mg", 0.7786, 0.9981, 0.508], ["O", 0.5093, 0.552, 0.3303], ["Mg", 0.0342, 0.4942, 0.2653], ["O", 0.8617, 0.6517, 0.3366], ["Mg", 0.1462, 0.2759, 0.3195], ["Mg", 0.2719, 0.2162, 0.3942], ["O", 0.7691, 0.8872, 0.5658], ["Mg", 0.8989, 0.1293, 0.7286], ["Mg", 0.4674, 0.4379, 0.8635], ["Mg", 0.163, 0.4557, 0.7391], ["O", 0.7819, 0.6134, 0.5303], ["O", 0.9574, 0.0692, 0.4785], ["Mg", 0.9524, 0.3368, 0.825], ["O", 0.369, 0.5334, 0.8985], ["Mg", 0.3182, 0.9761, 0.4084], ["O", 0.2953, 0.3073, 0.8307], ["O", 0.1846, 0.4385, 0.2731], ["O", 0.3213, 0.8333, 0.4474], ["O", 0.8714, 0.4729, 0.2257], ["O", 0.8939, 0.3956, 0.3144], ["Mg", 0.5676, 0.2895, 0.4284], ["O", 0.109, 0.595, 0.7239], ["O", 0.9414, 0.7509, 0.6148], ["O", 0.6838, 0.0301, 0.7426], ["O", 0.7538, 0.4397, 0.4246], ["Mg", 0.9532, 0.8821, 0.6649], ["O", 0.9834, 0.7744, 0.4485], ["O", 0.7101, 0.1213, 0.5934], ["H", 0.7208, 0.5784, 0.219], ["H", 0.4215, 0.4644, 0.2062], ["H", 0.87, 0.4864, 0.1899], ["H", 0.2089, 0.4174, 0.2408], ["H", 0.0028, 0.2824, 0.9229], ["H", 0.7064, 0.135, 0.8863], ["H", 0.9073, 0.6583, 0.9241], ["H", 0.3438, 0.5263, 0.9335]]}, "structure_after_r2scan": {"lattice_angstrom": [[11.424, 0.0, 0.0], [-5.712, 9.894, 0.0], [0.0, 0.0, 26.404]], "sites_fractional": [["W", 0.2213, 0.6518, 0.0667], ["Se", 0.8858, 0.3156, 0.0025], ["Se", 0.8849, 0.3141, 0.1286], ["W", 0.3861, 0.9832, 0.0655], ["Se", 0.0549, 0.6506, 0.0034], ["Se", 0.0533, 0.6516, 0.1287], ["W", 0.2195, 0.1492, 0.0655], ["Se", 0.8877, 0.818, 0.0014], ["Se", 0.8868, 0.8165, 0.1291], ["W", 0.387, 0.483, 0.066], ["Se", 0.0527, 0.1485, 0.0025], ["Se", 0.053, 0.148, 0.1295], ["W", 0.5531, 0.8183, 0.0658], ["Se", 0.2171, 0.4826, 0.0047], ["Se", 0.2191, 0.4824, 0.1294], ["W", 0.5526, 0.3156, 0.0645], ["Se", 0.2198, 0.9833, 0.0019], ["Se", 0.2199, 0.9833, 0.1292], ["W", 0.7222, 0.6517, 0.0646], ["Se", 0.3858, 0.3169, 0.0018], ["Se", 0.3868, 0.3146, 0.1283], ["W", 0.8863, 0.9823, 0.0657], ["Se", 0.554, 0.6514, 0.0027], ["Se", 0.5564, 0.6527, 0.128], ["W", 0.7186, 0.1489, 0.0654], ["Se", 0.3861, 0.8163, 0.0024], ["Se", 0.3876, 0.8188, 0.1298], ["W", 0.8862, 0.4825, 0.0654], ["Se", 0.5525, 0.1488, 0.0015], ["Se", 0.5526, 0.1502, 0.1288], ["W", 0.053, 0.8181, 0.0654], ["Se", 0.7204, 0.4833, 0.0014], ["Se", 0.7172, 0.4827, 0.1271], ["W", 0.0514, 0.3137, 0.0663], ["Se", 0.72, 0.9832, 0.0022], ["Se", 0.7199, 0.9837, 0.1292], ["O", 0.2051, 0.7714, 0.632], ["Mg", 0.3827, 0.3239, 0.4852], ["O", 0.4098, 0.0033, 0.552], ["Mg", 0.6542, 0.8773, 0.6995], ["Mg", 0.6054, 0.7073, 0.2454], ["O", 0.9656, 0.9568, 0.8371], ["O", 0.3361, 0.3209, 0.6455], ["Mg", 0.9243, 0.5713, 0.7599], ["Mg", 0.3366, 0.4035, 0.5794], ["Mg", 0.4, 0.7604, 0.3992], ["O", 0.3638, 0.0024, 0.2732], ["O", 0.9604, 0.1799, 0.796], ["Mg", 0.4062, 0.2721, 0.7768], ["O", 0.1405, 0.2983, 0.3941], ["O", 0.1397, 0.4913, 0.812], ["O", 0.4299, 0.7744, 0.8154], ["O", 0.9629, 0.4497, 0.6175], ["Mg", 0.3269, 0.82, 0.2659], ["Mg", 0.0111, 0.614, 0.6609], ["Mg", 0.204, 0.4037, 0.8569], ["O", 0.225, 0.1162, 0.7532], ["Mg", 0.6055, 0.9237, 0.3024], ["O", 0.1204, 0.6957, 0.2704], ["O", 0.8368, 0.6679, 0.7982], ["Mg", 0.4372, 0.8882, 0.5041], ["Mg", 0.6978, 0.6091, 0.3169], ["Mg", 0.5136, 0.7242, 0.8711], ["O", 0.4364, 0.3598, 0.4146], ["O", 0.5659, 0.6144, 0.8321], ["Mg", 0.103, 0.7995, 0.5761], ["O", 0.2355, 0.2353, 0.5347], ["O", 0.5167, 0.4194, 0.7265], ["Mg", 0.282, 0.9829, 0.7815], ["O", 0.9064, 0.6613, 0.8965], ["O", 0.8312, 0.412, 0.8078], ["Mg", 0.744, 0.5866, 0.6304], ["Mg", 0.771, 0.3231, 0.6046], ["Mg", 0.4962, 0.2987, 0.6606], ["O", 0.6683, 0.127, 0.294], ["O", 0.1287, 0.0211, 0.6521], ["O", 0.4819, 0.7812, 0.2507], ["Mg", 0.8646, 0.798, 0.5539], ["O", 0.4774, 0.1402, 0.7846], ["O", 0.9146, 0.9453, 0.383], ["Mg", 0.2612, 0.958, 0.6699], ["O", 0.6488, 0.677, 0.4311], ["O", 0.3618, 0.5905, 0.4333], ["O", 0.2462, 0.5011, 0.6019], ["Mg", 0.7379, 0.33, 0.2715], ["O", 0.0211, 0.9112, 0.2711], ["Mg", 0.0742, 0.36, 0.6295], ["Mg", 0.0622, 0.2425, 0.5157], ["O", 0.1639, 0.8223, 0.8194], ["Mg", 0.5124, 0.0543, 0.7255], ["Mg", 0.954, 0.1325, 0.4043], ["Mg", 0.1862, 0.1936, 0.6907], ["O", 0.7838, 0.3438, 0.5283], ["O", 0.0358, 0.3879, 0.4876], ["O", 0.1754, 0.8957, 0.3585], ["Mg", 0.8923, 0.5089, 0.3723], ["Mg", 0.8218, 0.0585, 0.6101], ["Mg", 0.6291, 0.4315, 0.5392], ["O", 0.664, 0.7534, 0.7466], ["O", 0.6007, 0.6353, 0.6402], ["O", 0.3462, 0.5884, 0.7196], ["Mg", 0.9839, 0.4777, 0.542], ["Mg", 0.4941, 0.6364, 0.4911], ["O", 0.5876, 0.8964, 0.379], ["O", 0.5026, 0.127, 0.3886], ["O", 0.2638, 0.2121, 0.3151], ["O", 0.3245, 0.7184, 0.3321], ["Mg", 0.1189, 0.0998, 0.586], ["O", 0.7158, 0.8201, 0.3043], ["O", 0.818, 0.1969, 0.4073], ["Mg", 0.4356, 0.5079, 0.6785], ["Mg", 0.6409, 0.2583, 0.8229], ["O", 0.5905, 0.3742, 0.8585], ["O", 0.7406, 0.6414, 0.242], ["Mg", 0.601, 0.958, 0.8117], ["Mg", 0.9877, 0.8252, 0.3763], ["O", 0.9463, 0.1456, 0.3155], ["O", 0.0919, 0.9466, 0.5405], ["O", 0.3268, 0.8891, 0.7286], ["O", 0.6919, 0.8916, 0.8586], ["Mg", 0.0462, 0.9704, 0.4682], ["O", 0.507, 0.8467, 0.6497], ["Mg", 0.6249, 0.0619, 0.412], ["Mg", 0.1584, 0.4683, 0.4272], ["Mg", 0.7882, 0.6254, 0.4568], ["Mg", 0.8709, 0.059, 0.8551], ["Mg", 0.3718, 0.6046, 0.2921], ["Mg", 0.1113, 0.1329, 0.8058], ["Mg", 0.505, 0.0039, 0.6162], ["Mg", 0.7721, 0.5242, 0.8502], ["O", 0.0054, 0.1899, 0.5877], ["O", 0.6232, 0.0294, 0.485], ["O", 0.0769, 0.5849, 0.4023], ["O", 0.2394, 0.0873, 0.4463], ["Mg", 0.9574, 0.7205, 0.2667], ["Mg", 0.2309, 0.7055, 0.795], ["O", 0.6452, 0.3916, 0.6121], ["Mg", 0.7532, 0.7851, 0.8148], ["Mg", 0.7145, 0.8302, 0.3829], ["O", 0.4771, 0.4822, 0.5274], ["Mg", 0.9989, 0.804, 0.8422], ["O", 0.5858, 0.3411, 0.2943], ["Mg", 0.5726, 0.7597, 0.5972], ["Mg", 0.3172, 0.7383, 0.6868], ["Mg", 0.508, 0.1417, 0.3126], ["Mg", 0.4789, 0.656, 0.7741], ["O", 0.7082, 0.1397, 0.8526], ["O", 0.0128, 0.2711, 0.8879], ["Mg", 0.6939, 0.5939, 0.7386], ["O", 0.8378, 0.5881, 0.697], ["O", 0.4502, 0.744, 0.5392], ["Mg", 0.3081, 0.0819, 0.5183], ["O", 0.4308, 0.5021, 0.2361], ["Mg", 0.4362, 0.3713, 0.2911], ["Mg", 0.1604, 0.7192, 0.3458], ["Mg", 0.1194, 0.7172, 0.4596], ["O", 0.4543, 0.1075, 0.6636], ["Mg", 0.8486, 0.3342, 0.4594], ["O", 0.1214, 0.6694, 0.5316], ["Mg", 0.4791, 0.5378, 0.3975], ["Mg", 0.2054, 0.0091, 0.295], ["Mg", 0.8331, 0.2147, 0.3339], ["Mg", 0.6068, 0.1617, 0.5296], ["O", 0.506, 0.2514, 0.4999], ["Mg", 0.9081, 0.9651, 0.3047], ["Mg", 0.2671, 0.6665, 0.5743], ["O", 0.0703, 0.2876, 0.6991], ["O", 0.845, 0.9879, 0.6758], ["Mg", 0.7666, 0.9969, 0.5052], ["O", 0.5026, 0.5528, 0.3251], ["Mg", 0.0336, 0.5015, 0.2673], ["O", 0.8779, 0.656, 0.338], ["Mg", 0.1304, 0.2774, 0.3186], ["Mg", 0.2622, 0.2195, 0.3913], ["O", 0.7596, 0.8932, 0.5651], ["Mg", 0.8854, 0.1326, 0.7282], ["Mg", 0.4669, 0.4391, 0.8629], ["Mg", 0.1532, 0.4637, 0.7379], ["O", 0.7697, 0.6176, 0.5295], ["O", 0.9472, 0.0737, 0.4776], ["Mg", 0.9481, 0.3377, 0.8246], ["O", 0.3684, 0.5329, 0.8997], ["Mg", 0.3164, 0.9916, 0.408], ["O", 0.2913, 0.3074, 0.8299], ["O", 0.1754, 0.4424, 0.2738], ["O", 0.3202, 0.8439, 0.4444], ["O", 0.8723, 0.4757, 0.2268], ["O", 0.8961, 0.399, 0.3169], ["Mg", 0.568, 0.3008, 0.4245], ["O", 0.0971, 0.6024, 0.726], ["O", 0.9305, 0.7512, 0.6158], ["O", 0.6708, 0.0336, 0.7429], ["O", 0.7626, 0.4423, 0.4279], ["Mg", 0.9395, 0.8853, 0.6648], ["O", 0.9809, 0.7759, 0.4481], ["O", 0.6942, 0.1262, 0.5976], ["H", 0.7104, 0.5549, 0.2264], ["H", 0.3955, 0.4787, 0.2023], ["H", 0.869, 0.4943, 0.1917], ["H", 0.2027, 0.4213, 0.242], ["H", 0.9982, 0.289, 0.9223], ["H", 0.6851, 0.1225, 0.888], ["H", 0.9631, 0.6419, 0.9176], ["H", 0.3427, 0.5203, 0.9348]]}, "definitions": "The barrier for holes is the channel's valence edge less the insulator's, and that for electrons is the insulator's conduction edge less the channel's. By our own rule, the glass's valence edge passes over one filled level for every 20 anions, which in oxides usually puts it 0.2 to 0.7 eV under the highest, and with nitrogen can put it further. Its conduction edge passes over up to as many empty levels that are spread over fewer than ten atoms.", "run_times": ["r²SCAN and HSE06 on the channel in our DFT code, 2 runs (3 to 12 atoms): 24 to 45 s each on 16 vCPUs (AMD EPYC, Intel Xeon).", "melt, quench and vibrations of the glass with PET-MAD, 6 runs (132 atoms): 2,167 to 2,276 s each on 4 vCPUs (AMD EPYC).", "r²SCAN relaxation of the glass in our DFT code, 6 runs (132 atoms): 111 to 925 s each on 16 vCPUs (AMD EPYC, Intel Xeon).", "levels of the glass in our DFT code, once with HSE06 and twice with dielectric-dependent PBE0, 6 runs (132 atoms): 323 to 548 s each on 16 vCPUs (AMD EPYC).", "melt and quench of the film with PET-MAD, 16 runs (168 atoms): 2,669 to 4,823 s each on 4 vCPUs (AMD EPYC).", "relaxation of the sheet on the film with PET-MAD and D3, 16 runs (204 atoms): 609 to 923 s each on 4 vCPUs (AMD EPYC).", "r²SCAN+rVV10 relaxation of the stack in our DFT code, 16 runs (204 atoms): 79 to 272 s each on 16 vCPUs (AMD EPYC, Intel Xeon)."]}